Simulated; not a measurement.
{"formula": "SrCa4O5", "space_group": "C2/m", "property": "point defect", "of": {"defect": "O vacancy", "site": ["O", "2c", 0, 0, 0.5]}, "method": {"name": "DD-RSH-CAM supercell at one k-point, with the atoms held where r²SCAN left them after a search in PBEsol, and corrected for its size", "program": "VASP 6.6.1, with our DFT code for the band gap and the permittivities, and pydefect 0.10.1 for the correction", "known_error": "Seven anion vacancies' levels were 0.2 eV from measured ones on average."}, "notes": ["In our tests on nine oxides of Zn, Cd or main-group metals, DD-RSH-CAM's gap was always wider than the measured one, by 0.7 eV on average. So this gap may be too wide, and levels may lie nearer one edge or both than is given.", "The remaining notes are on the crystal's structure and ground state.", "The gap in r²SCAN is typically 20 to 30% too narrow, by our tests."], "caution": "Some of these results are doubtful; see the notes after them.", "values": {"host_band_gap_eV": 6.85, "stable_charges": [2, 1, 0], "further_charges_may_be_stable": true, "transition_levels": [{"charges": "+2/+1", "above_valence_band_eV": 3.27, "below_conduction_band_eV": 3.58}, {"charges": "+1/0", "above_valence_band_eV": 4.87, "below_conduction_band_eV": 1.98}]}, "structure": {"cell": {"a": 11.429, "b": 3.44, "c": 8.452, "beta": 119.49}, "sites": [["Sr", "2a", 0, 0, 0], ["Ca", "4i", 0.1979, 0, 0.7962], ["Ca", "4i", 0.399, 0, 0.5952], ["O", "2c", 0, 0, 0.5], ["O", "4i", 0.2039, 0, 0.3082], ["O", "4i", 0.3951, 0, 0.1074]], "relaxed_in": "r²SCAN", "starting_structure": "a calculated one from the Alexandria database"}, "ground_state": {"method": "r²SCAN", "program": "our DFT code", "energy_above_hull_meV_per_atom": 20, "magnetic_order": "none"}, "notes_on_the_results": {"notes": ["Charges from +2 to 0 were calculated, in a supercell of 80 atoms whose images lie 10.9 Å apart. There, at one mean-value k-point, away from Γ, VASP relaxed seven defect structures with PBEsol, and then, with r²SCAN, the best at each charge that the defect held. A relaxation stops, often at its first step in the second functional, once it is predicted to gain under 4 meV more in the first or 8 meV in the second, and that gain is counted. One that runs out of steps may have up to 50 meV left. The size correction (after Kumagai and Oba) uses a static permittivity of 15.0 to 16.1 by axis. Of three sites it is on the one that is lowest at a charge of +2, by 0.03 and 0.04 eV in PBEsol. Its other charges were started only there, and on another site its levels may differ.", "VASP then ran DD-RSH-CAM on three of the defect's structures and on the perfect cell, with the atoms held. Those are the states that were stable in r²SCAN or might become so, and the hybrid hasn't tested any other charge. The valence-band top is the perfect cell's highest level, moved by r²SCAN's step from its k-point to the true top, and the gap of 6.8 eV is DD-RSH-CAM's by our DFT code. DD-RSH-CAM's share of exact exchange falls from 100% at short range to 28% at long range, which is the inverse of the crystal's electronic permittivity, and is half way between at 0.3 Å.", "As the Fermi level rises through the gap, the defect's charge goes from +2 to +1, then 0. (+2/+1) lies 3.27 eV above the valence-band top and 3.58 eV below the conduction-band bottom. (+1/0) lies 4.87 eV above the valence-band top and 1.98 eV below the conduction-band bottom. No negative state was found to be stable in the gap.", "Counting from the valence-band top, the study from r²SCAN's energies, in HSE06's gap of 5.2 eV, has (+2/+1) at 2.29 eV; (+1/0) at 3.93 eV. That puts (+2/+1) 2.87 eV and (+1/0) 1.23 eV below HSE06's conduction-band bottom.", "At a charge of +2, its 6 nearest Ca (at first 2.42 Å away) move about 0.2 Å outwards. At a charge of +1, with one unpaired electron and 61% of the atoms' spin on six Ca, its 6 nearest Ca (at first 2.42 Å away) move about 0.1 Å outwards. At a charge of 0, its 6 nearest Ca (at first 2.42 Å away) move about 0.05 Å outwards.", "No run was made at a negative charge, since the search stops where PBEsol shows no level of the defect's own for more electrons, so such a state isn't ruled out."]}, "run_times": {"this_property": ["Our DFT code, r²SCAN DFPT permittivity and Born charges with their ground state (10 atoms, 81 k-points, further k-points of its own for the field's response): 9 s on 16 vCPUs (AMD EPYC).", "Our DFT code, RPA@r²SCAN dielectric matrix at one q-point with its ground state (10 atoms, 3 k-points, 1,298 empty bands, 150 eV screening cutoff): 12 s on 16 vCPUs (AMD EPYC).", "Our DFT code, DD-RSH-CAM single point (10 atoms, 36 k-points): 21 s on 16 vCPUs (AMD EPYC).", "Our DFT code, r²SCAN single point (10 atoms, 81 k-points): 8 s on 4 vCPUs (AMD EPYC).", "Our DFT code, HSE06 single point (10 atoms, 36 k-points): 27 s on 16 vCPUs (AMD EPYC).", "Our DFT code, r²SCAN single point with band energies (10 atoms, 144 k-points, bands at 4 k-points): 10 s on 4 vCPUs (AMD EPYC).", "Our DFT code, r²SCAN DFPT Γ-point phonons, permittivity and Born charges with their ground state (10 atoms, 81 k-points, further k-points of its own for the field's response): 19 s on 16 vCPUs (AMD EPYC).", "pydefect, finite-size charge corrections, 9 runs: 2 to 3 s each on 4 vCPUs, summing to 20 s.", "Its runs, timed or not, include those on the perfect crystal, and the semilocal search for the defect's structures."]}}